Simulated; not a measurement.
{"material": "amorphous SiO₂/largely crystalline HfO₂ with an oxide layer of U, at 3.6×10¹⁴ cations/cm²", "family": "thinner and thicker dipole layers between amorphous silica and largely crystalline hafnia", "design": {"dopant": "U", "codopant": null, "share": 50, "cations": 4}, "added_cations_1e14_per_cm2": {"U": 3.63}, "method": "Learned potentials made this structure. NEP89 quenched the two films, and PET-MAD relaxed them, and then, with every mass set to 25 u, melted the middle of the stack at 5000 K, held it at 3200 K for 4.5 ps, cooled it to 1400 K in 9 ps and then to 100 K, and relaxed it. r²SCAN at 500 eV (PAW, Γ point, dipole correction) then relaxed it for up to 12 steps, towards 0.12 eV/Å. Atoms tagged 0 stayed where the potentials put them, and those tagged 2 moved as one body. The undoped stacks' and crystalline oxides' values were calculated beforehand in the DFT code, with the same PAW files. A threshold shift is the vacuum step of a blank, which is the same stack with a layer of HfO₂, less this stack's. The blank's layer has as many cations as this one. What HSE06 adds to the blank is taken from a blank with eight. No cell was tested for whether bonds still join the silica to the hafnia.", "check_against_measurements": "At this dose the method failed its check. With La, Al and Y, mean shifts from the blank were 0.165 V off, where predicting no shift gives 0.166, though the three came out in the measured order. From the stack with no layer, which wasn't the check's zero, they were 0.05 V off. The measured values were interpolated or scaled from other doses, and the other elements and quantities are unchecked at this one. No measured shift was compared for U.", "limits": "There is no silicon channel, gate metal or fixed charge, and the layer was put at the interface by hand. The potentials have no explicit long-range electrostatics. PET-MAD's energies favour large dipoles more than r²SCAN's do, so it probably exaggerates differences between layers. The slab's free faces can set its gap. The melt's height is fixed by an assumed volume for each oxide, which the added thickness mostly repeats.", "note": "This is one small glass. Its step scatters from glass to glass by 0.6 to 1.2 V, depending on the layer, so only the mean of many is a prediction. A state's shares are as the DFT code divides it among the atoms, and another division would give other shares.", "zero_of_the_shifts": "The blank only adds HfO₂ to HfO₂, which should shift nothing, yet its vacuum step lies 0.21 ± 0.05 V from that of the stack with no layer, for an unknown cause. So the zero of these shifts is unsure by about that much, and those from the blank were mostly more negative than the measured ones.", "threshold_shift_of_all_cells_V": {"mean": -0.295, "standard_error": 0.068, "cells": 122, "mean_from_the_stack_with_no_layer": -0.094}, "r2SCAN": {"vacuum_step_hafnia_less_silica_eV": -1.352, "slab_gap_eV": 1.692, "highest_filled_state_shares": {"O": 0.95, "Si": 0.0, "Hf": 0.04, "U": 0.0}, "lowest_empty_state_shares": {"O": 0.08, "Si": 0.0, "Hf": 0.0, "U": 0.92}, "threshold_shift_V": -0.728, "largest_force_left_eV_per_angstrom": 0.102, "dopants": {"U": {"effective_coordination_number": 3.91, "oxygen_bond_angstrom": 1.969, "share_of_its_oxygens_on_Si": 0.41, "share_of_its_oxygens_on_Hf": 0.29}}, "Si_O_Si_bridges": 42, "oxygens_on_one_Si": 12, "O_O_bonds": 0}, "structure_from_the_learned_potentials": {"cell_angstrom": [10.5, 10.5, 29.0], "elements": "O O O O O Si O Si O O O O Si O Si O Si O Si O O O O Si O Si Si Si O Si O O O Si O Si Si O Si Si O O Si O O Si O Si O O O O O O O Si Si O O O O Si O O O O O O Si O O Si O Hf O O O O Hf Hf O O Hf O O Hf O O Hf O Hf O O O O O Hf O Hf O O O O O O O Hf O O O Hf Hf Hf O O Hf O Hf Hf O O O Hf Hf Hf O O O O O O Hf Hf Hf O O Hf O O O O O O Hf U O O O O O O U O U O O U O O O", "tags": "0001011101010110011000000001011011100000001011011100110001011111101111011222212112112211212122221211222212212112211212122211112221121112111112121111111111111111", "positions_angstrom": [[1.98, 3.914, 8.228], [7.871, 2.614, 8.346], [5.545, 5.747, 6.85], [4.972, 7.932, 10.557], [4.013, 0.08, 6.27], [3.292, 4.611, 12.783], [2.332, 7.339, 10.896], [9.26, 6.198, 13.139], [9.98, 6.447, 5.468], [7.374, 9.576, 15.133], [4.756, 4.007, 8.617], [9.063, 4.635, 18.884], [0.583, 4.335, 8.957], [7.111, 9.554, 9.982], [3.56, 8.366, 11.276], [0.914, 9.46, 9.207], [7.845, 2.907, 6.731], [9.672, 10.41, 13.991], [2.992, 0.836, 10.097], [8.814, 4.104, 6.209], [8.344, 1.584, 5.895], [6.611, 7.559, 8.527], [1.002, 4.284, 5.814], [5.262, 9.753, 6.886], [1.362, 9.98, 6.693], [8.335, 0.04, 6.418], [10.143, 5.045, 6.308], [0.62, 10.049, 10.723], [5.351, 8.254, 6.262], [6.728, 2.9, 14.663], [1.118, 9.322, 12.167], [2.798, 0.661, 8.521], [6.279, 7.821, 13.73], [8.036, 10.385, 10.997], [1.723, 9.842, 18.863], [9.176, 7.733, 6.106], [5.084, 4.227, 7.048], [10.095, 8.07, 7.403], [2.203, 3.553, 6.64], [0.196, 9.522, 7.759], [6.27, 3.27, 6.48], [4.989, 9.603, 8.473], [8.478, 0.278, 15.048], [9.394, 0.018, 7.673], [9.552, 9.825, 10.959], [4.643, 3.59, 10.197], [2.123, 1.965, 6.335], [1.269, 6.201, 11.437], [4.105, 0.056, 18.328], [4.072, 2.036, 10.333], [6.756, 10.362, 6.757], [8.835, 9.25, 5.489], [10.376, 6.809, 12.061], [3.796, 8.426, 12.856], [10.26, 2.956, 9.13], [2.582, 0.539, 6.922], [6.294, 7.138, 6.979], [3.434, 9.91, 10.743], [7.734, 7.048, 6.299], [6.102, 4.025, 10.756], [8.559, 3.807, 10.882], [7.295, 4.221, 11.846], [3.082, 5.104, 16.28], [1.883, 5.394, 12.674], [1.453, 0.965, 10.73], [10.331, 5.324, 7.911], [3.658, 4.399, 11.202], [0.871, 5.184, 10.268], [8.745, 2.696, 9.709], [4.298, 5.574, 13.631], [3.7, 4.014, 6.232], [5.897, 8.668, 9.447], [8.796, 6.151, 16.386], [2.029, 7.321, 22.004], [5.527, 0.638, 23.532], [0.279, 0.952, 21.706], [5.526, 3.445, 23.47], [2.174, 2.307, 19.835], [9.03, 2.071, 21.999], [8.83, 1.037, 18.323], [0.636, 9.168, 15.847], [2.027, 0.638, 23.527], [0.231, 8.469, 19.355], [7.866, 5.659, 12.428], [5.531, 8.698, 23.478], [5.53, 7.322, 22.009], [5.493, 8.012, 19.758], [5.499, 2.272, 19.839], [3.78, 9.987, 23.104], [7.436, 8.098, 17.453], [0.281, 9.989, 23.102], [8.289, 1.378, 10.485], [3.779, 0.953, 21.712], [9.03, 5.886, 23.529], [5.524, 5.885, 23.532], [7.283, 8.73, 21.527], [5.574, 1.453, 18.017], [0.279, 6.205, 21.71], [2.204, 1.144, 18.109], [6.898, 0.087, 18.619], [2.027, 5.885, 23.525], [3.779, 6.205, 21.709], [2.025, 3.445, 23.465], [7.278, 6.206, 21.717], [5.613, 4.84, 19.303], [3.772, 3.475, 21.515], [0.276, 4.734, 23.094], [9.066, 0.397, 16.517], [0.279, 8.725, 21.524], [2.173, 4.855, 19.443], [1.95, 6.107, 17.872], [3.775, 4.735, 23.096], [5.528, 2.071, 22.003], [8.971, 7.47, 19.937], [7.335, 2.566, 17.863], [7.28, 9.988, 23.108], [3.875, 2.736, 17.832], [2.028, 2.07, 21.996], [3.924, 3.841, 19.524], [2.032, 8.696, 23.473], [9.028, 3.447, 23.468], [0.274, 3.476, 21.511], [3.658, 8.693, 19.17], [7.407, 8.664, 19.288], [7.474, 7.568, 15.593], [8.959, 2.355, 19.952], [7.277, 3.479, 21.517], [7.279, 0.956, 21.718], [9.031, 8.697, 23.481], [9.263, 9.878, 19.271], [0.724, 4.478, 17.442], [7.277, 4.736, 23.101], [0.295, 3.588, 19.293], [7.36, 3.844, 19.448], [0.411, 7.268, 17.825], [9.034, 0.639, 23.529], [3.409, 3.137, 15.641], [2.089, 7.481, 19.864], [9.975, 2.777, 15.687], [2.335, 1.596, 16.169], [5.753, 6.48, 15.882], [3.788, 8.729, 21.522], [7.443, 4.105, 15.434], [9.03, 7.324, 22.009], [0.635, 8.939, 14.086], [2.106, 7.375, 14.709], [9.848, 5.031, 14.061], [3.447, 7.504, 17.559], [0.249, 1.871, 18.217], [3.107, 3.295, 13.696], [7.295, 10.259, 12.397], [3.982, 6.96, 15.229], [5.366, 2.54, 15.56], [9.428, 4.417, 16.106], [9.072, 7.537, 14.099], [4.494, 8.925, 15.349], [5.616, 9.583, 13.579], [4.812, 0.674, 13.458], [6.694, 3.354, 13.092], [7.593, 1.544, 14.63]]}, "structure_after_r2SCAN": {"cell_angstrom": [10.5, 10.5, 29.0], "elements": "O O O O O Si O Si O O O O Si O Si O Si O Si O O O O Si O Si Si Si O Si O O O Si O Si Si O Si Si O O Si O O Si O Si O O O O O O O Si Si O O O O Si O O O O O O Si O O Si O Hf O O O O Hf Hf O O Hf O O Hf O O Hf O Hf O O O O O Hf O Hf O O O O O O O Hf O O O Hf Hf Hf O O Hf O Hf Hf O O O Hf Hf Hf O O O O O O Hf Hf Hf O O Hf O O O O O O Hf U O O O O O O U O U O O U O O O", "tags": "0001011101010110011000000001011011100000001011011100110001011111101111011222212112112211212122221211222212212112211212122211112221121112111112121111111111111111", "positions_angstrom": [[1.98, 3.914, 8.228], [7.871, 2.614, 8.346], [5.545, 5.747, 6.85], [5.088, 8.034, 10.62], [4.013, 0.08, 6.27], [3.387, 4.755, 12.731], [2.48, 7.367, 10.863], [9.265, 6.339, 12.871], [9.98, 6.447, 5.468], [7.568, 9.8, 15.056], [4.756, 4.007, 8.617], [9.455, 4.716, 18.591], [0.583, 4.335, 8.957], [7.196, 9.612, 9.883], [3.648, 8.448, 11.29], [0.914, 9.46, 9.207], [7.845, 2.907, 6.731], [9.881, 10.508, 13.825], [3.0, 0.875, 10.088], [8.814, 4.104, 6.209], [8.344, 1.584, 5.895], [6.611, 7.559, 8.527], [1.002, 4.284, 5.814], [5.262, 9.753, 6.886], [1.362, 9.98, 6.693], [8.335, 0.04, 6.418], [10.143, 5.045, 6.308], [0.656, 10.068, 10.713], [5.351, 8.254, 6.262], [7.056, 3.094, 14.623], [1.244, 9.335, 12.106], [2.798, 0.661, 8.521], [6.319, 8.027, 13.702], [8.099, 10.42, 10.932], [2.144, 9.931, 18.687], [9.176, 7.733, 6.106], [5.084, 4.227, 7.048], [10.095, 8.07, 7.403], [2.203, 3.553, 6.64], [0.196, 9.522, 7.759], [6.27, 3.27, 6.48], [4.989, 9.603, 8.473], [8.714, 0.459, 14.893], [9.394, 0.018, 7.673], [9.598, 9.832, 10.983], [4.643, 3.62, 10.186], [2.123, 1.965, 6.335], [1.378, 6.255, 11.366], [4.533, 0.163, 18.252], [4.06, 2.085, 10.339], [6.756, 10.362, 6.757], [8.835, 9.25, 5.489], [10.483, 6.941, 11.903], [3.872, 8.577, 12.874], [10.26, 2.956, 9.13], [2.582, 0.539, 6.922], [6.294, 7.138, 6.979], [3.496, 9.978, 10.741], [7.734, 7.048, 6.299], [6.105, 4.019, 10.751], [8.577, 3.895, 10.798], [7.335, 4.372, 11.742], [3.457, 5.272, 16.131], [1.948, 5.5, 12.664], [1.463, 0.995, 10.713], [10.331, 5.324, 7.911], [3.677, 4.496, 11.146], [0.938, 5.19, 10.255], [8.754, 2.728, 9.69], [4.408, 5.799, 13.463], [3.7, 4.014, 6.232], [5.954, 8.71, 9.433], [9.15, 6.451, 16.14], [2.471, 7.483, 21.874], [5.968, 0.8, 23.402], [0.72, 1.114, 21.576], [5.967, 3.607, 23.34], [2.594, 2.433, 19.713], [9.471, 2.233, 21.87], [9.248, 1.186, 18.175], [0.111, 8.829, 15.656], [2.468, 0.8, 23.397], [0.658, 8.581, 19.227], [7.88, 5.88, 12.129], [5.972, 8.86, 23.348], [5.972, 7.484, 21.879], [5.923, 8.118, 19.667], [5.916, 2.419, 19.727], [4.221, 10.149, 22.974], [7.665, 8.247, 17.344], [0.722, 10.151, 22.972], [8.359, 1.427, 10.5], [4.22, 1.115, 21.582], [9.471, 6.048, 23.4], [5.966, 6.047, 23.402], [7.724, 8.892, 21.397], [5.99, 1.559, 17.927], [0.72, 6.367, 21.58], [2.634, 1.245, 18.019], [7.327, 0.231, 18.58], [2.469, 6.047, 23.395], [4.22, 6.367, 21.58], [2.467, 3.607, 23.335], [7.72, 6.368, 21.587], [6.036, 4.97, 19.15], [4.214, 3.637, 21.385], [0.718, 4.896, 22.964], [9.366, 0.66, 16.323], [0.72, 8.887, 21.394], [2.598, 4.972, 19.337], [2.37, 6.226, 17.78], [4.216, 4.897, 22.966], [5.969, 2.233, 21.873], [9.394, 7.605, 19.804], [7.714, 2.657, 17.755], [7.722, 10.15, 22.978], [4.283, 2.85, 17.722], [2.469, 2.232, 21.866], [4.356, 3.976, 19.402], [2.474, 8.858, 23.343], [9.469, 3.609, 23.338], [0.715, 3.638, 21.381], [4.099, 8.797, 19.05], [7.825, 8.806, 19.175], [7.673, 7.756, 15.486], [9.395, 2.513, 19.81], [7.718, 3.641, 21.387], [7.72, 1.118, 21.588], [9.472, 8.859, 23.352], [9.708, 9.975, 19.014], [1.167, 4.586, 17.304], [7.718, 4.898, 22.971], [0.72, 3.701, 19.126], [7.772, 3.966, 19.295], [0.826, 7.354, 17.719], [9.475, 0.801, 23.399], [3.756, 3.254, 15.582], [2.525, 7.603, 19.738], [10.328, 3.058, 15.564], [2.718, 1.691, 16.084], [5.991, 6.63, 15.744], [4.229, 8.891, 21.392], [7.786, 4.22, 15.497], [9.472, 7.486, 21.88], [0.596, 8.835, 13.95], [2.214, 7.599, 14.75], [9.857, 5.182, 13.801], [3.859, 7.616, 17.445], [0.678, 1.972, 18.09], [3.325, 3.459, 13.672], [7.317, 10.334, 12.313], [4.214, 7.158, 15.083], [5.708, 2.662, 15.482], [9.804, 4.704, 15.95], [9.05, 7.691, 13.786], [4.65, 9.124, 15.362], [5.688, 9.811, 13.561], [4.905, 0.908, 13.406], [6.865, 3.654, 13.113], [7.925, 1.756, 14.393]]}, "run_times": ["melt and quench of 2 cells with the learned potential PET-MAD, 64 runs (160 atoms): 1,976 to 4,891 s each on 4 vCPUs (AMD EPYC, Intel Xeon).", "r²SCAN relaxation, 128 runs (160 atoms): 357 to 4,882 s each on 16 vCPUs (AMD EPYC, Intel Xeon).", "HSE06 single point, 4 runs (160 atoms): 571 to 777 s each on 16 vCPUs (AMD EPYC)."]}